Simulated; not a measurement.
{"formula": "Be3(PO4)2", "space_group": "C2/c", "property": "electric field gradients and quadrupole couplings", "method": {"name": "r²SCAN", "program": "dft", "known_error": "In our tests on 74 crystals, 83 quadrupole couplings of various elements lay typically 10% from the measured ones, and within 25% four times in five, though small ones can be far off."}, "notes": ["The gradients are for atoms at rest. Vzz is the tensor's principal value of largest size. A coupling is the size of eQVzz/h, for the isotope's tabulated quadrupole moment Q (Stone, IAEA, INDC(NDS)-0833, 2021). A site's number counts its element's sites in the structure's order.", "The remaining notes are on the crystal's structure and ground state.", "The gap in r²SCAN is typically 20 to 30% too narrow, by our tests."], "caution": "Some of these results are doubtful; see the notes after them.", "structure": {"cell": {"a": 7.579, "b": 5.056, "c": 13.548, "beta": 104.61}, "sites": [["Be", "4e", 0, 0.06, 0.25], ["Be", "8f", 0.0344, 0.3281, 0.0623], ["P", "8f", 0.2098, 0.144, 0.6281], ["O", "8f", 0.0859, 0.2652, 0.3515], ["O", "8f", 0.0963, 0.3612, 0.5578], ["O", "8f", 0.1559, 0.1224, 0.7277], ["O", "8f", 0.1833, 0.1117, 0.069]], "relaxed_in": "r²SCAN", "starting_structure": "a guess, made by putting other elements into another crystal's structure, and relaxing or resizing it with learned potentials"}, "values": {"sites": {"Be1": {"Vzz_1e21_V_per_m2": 0.28, "asymmetry": 0.77, "isotope": "9Be", "quadrupole_coupling_size_MHz": 0.36, "highest_NQR_line_MHz": 0.197}, "Be2": {"Vzz_1e21_V_per_m2": -0.31, "asymmetry": 0.4, "isotope": "9Be", "quadrupole_coupling_size_MHz": 0.396, "highest_NQR_line_MHz": 0.203}, "P": {"Vzz_1e21_V_per_m2": 2.57, "asymmetry": 0.43}, "O1": {"Vzz_1e21_V_per_m2": 9.28, "asymmetry": 0.92, "Vzz_axis": "towards a neighbouring P", "isotope": "17O", "quadrupole_coupling_size_MHz": 5.74, "highest_NQR_line_MHz": 1.54}, "O2": {"Vzz_1e21_V_per_m2": 9.86, "asymmetry": 0.64, "Vzz_axis": "towards a neighbouring P", "isotope": "17O", "quadrupole_coupling_size_MHz": 6.11, "highest_NQR_line_MHz": 1.72}, "O3": {"Vzz_1e21_V_per_m2": 9.47, "asymmetry": 0.34, "Vzz_axis": "at 13° to its shortest bond (to P)", "isotope": "17O", "quadrupole_coupling_size_MHz": 5.86, "highest_NQR_line_MHz": 1.72}, "O4": {"Vzz_1e21_V_per_m2": 9.37, "asymmetry": 0.25, "Vzz_axis": "at 13° to its shortest bond (to P)", "isotope": "17O", "quadrupole_coupling_size_MHz": 5.8, "highest_NQR_line_MHz": 1.72}}}, "ground_state": {"method": "r²SCAN", "program": "dft", "energy_above_hull_meV_per_atom": 0, "magnetic_order": "none"}, "notes_on_the_results": {"notes": ["By Löwdin's projections, O2's p orbital along the axis of Vzz holds 1.53 electrons, and the two across it 1.77 each on average; O3's p orbital along the axis of Vzz holds 1.52 electrons, and the two across it 1.77 each on average; O4's p orbital along the axis of Vzz holds 1.53 electrons, and the two across it 1.77 each on average. These counts move charge from anions to cations, so they compare only between sites with like neighbours, and to about 0.03 electron. In our tests such counts followed large changes of a gradient, but not always those of about 10%.", "Where the asymmetry is near 1, Vzz's sign and axis say little."]}, "run_times": {"this_property": ["r²SCAN single point with electric field gradients (26 atoms, 160 k-points): 7 s on 16 vCPUs (AMD EPYC).", "r²SCAN single point (26 atoms, 160 k-points): 16 s on 16 vCPUs (Intel Xeon).", "Together these used 6.1 vCPU-minutes."]}}